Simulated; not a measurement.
{"formula": "Sc5Cu4Au", "space_group": "P4/mmm", "property": "Bader charges", "method": {"name": "r²SCAN, with Bader's analysis of the density", "program": "our DFT code", "known_error": "In our tests on over 100 crystals, our DFT code's and VASP's mean charges of an element differed by 0.01 e in the median, and by about 0.3 e at most, in perchlorates, where our DFT code's match a calculation with all the electrons."}, "notes": ["Sites are numbered by element in the order of the structure's list, and are given only where an element's atoms differ by 0.05 e or more.", "A Bader charge is not an oxidation state: in a salt it's usually smaller, and in an alloy it also counts how the atoms share the space.", "Our own script averages the atoms' charges, and gives any maximum of the density on a bond between two like atoms of a non-metal or metalloid to those atoms.", "Electrons between the atoms, as in an electride, count as an atom's unless the density has a maximum there.", "The values leave out spin–orbit coupling."], "values": {"mean_charges_e": {"Sc": 1.52, "Cu": -1.48, "Au": -1.68}, "charges_of_unlike_sites_e": {"Sc1": 1.49, "Sc2": 1.5, "Sc3": 1.57}, "mean_basin_volumes_Å3": {"Sc": 11.5, "Cu": 22.4, "Au": 27.2}}, "structure": {"cell": {"a": 3.268, "c": 16.334}, "sites": [["Sc", "1a", 0, 0, 0], ["Sc", "2g", 0, 0, 0.1963], ["Sc", "2g", 0, 0, 0.392], ["Cu", "2h", 0.5, 0.5, 0.0976], ["Cu", "2h", 0.5, 0.5, 0.2939], ["Au", "1d", 0.5, 0.5, 0.5]], "relaxed_in": "r²SCAN", "starting_structure": "a calculated one from the Alexandria database"}, "ground_state": {"method": "r²SCAN", "program": "our DFT code", "energy_above_hull_meV_per_atom": 10, "magnetic_order": "none"}, "run_times": {"this_property": ["Our DFT code, r²SCAN single point with Bader charges (10 atoms, 484 k-points): 21 s on 4 vCPUs (AMD EPYC)."]}}